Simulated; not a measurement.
{"formula": "CaCl2", "space_group": "Pnnm", "property": "relaxed structure and ground state", "method": {"name": "MS2", "program": "VASP 6.6.1", "in_general": "The crystal is relaxed with density functional theory in VASP, a plane-wave PAW code, using MS2, a meta-GGA functional, with spin. DFT starts from a learned potential's guess (PET-MAD or PET-OMat) where that lies near the starting structure, and from the starting structure too where the guess goes far. A few collinear magnetic orders are tried wherever a moment survives, and the relaxation keeps the starting symmetry unless such an order lowers it. All this is at 0 K, for perfectly ordered crystals, without zero-point energy, spin–orbit coupling, a Hubbard U or long-range dispersion forces. VASP gives the energies, forces and stresses, and our own optimiser moves the atoms and the cell, with the stress corrected for the finite cutoff. In our tests, runs on one structure settled in states up to 0.17 eV per atom apart, and volumes were up to 8% too small."}, "structure": {"cell": {"a": 6.273, "b": 6.481, "c": 4.167}, "sites": [["Ca", "2a", 0, 0, 0], ["Cl", "4g", 0.2779, 0.328, 0]], "relaxed_in": "MS2", "starting_structure": "a measured one from the Crystallography Open Database", "before_relaxation": {"space_group": "Pnnm", "cell": {"a": 6.24, "b": 6.43, "c": 4.2}, "sites": [["Ca", "2a", 0, 0, 0], ["Cl", "4g", 0.275, 0.325, 0]]}}, "values": {"volume_Å3_per_atom": 28.24, "density_g_per_cm3": 2.18, "formation_energy_eV_per_atom": -2.569, "band_gap_eV": 6.08, "least_direct_gap_eV": 6.08, "magnetic_order": "none"}, "measured": ["Measured at an unlisted temperature: a = 6.240 Å, b = 6.430 Å and c = 4.200 Å (Zeitschrift für Kristallographie 90, 374, 1935; COD 1011280). Cells that old were often given in kX units, and so may be 0.2% too short. The relaxed volume is 0.5% larger. In the measured cell, the relaxed fractional coordinates put every atom within 0.03 Å of its measured place."], "notes_on_the_results": {"notes": ["Relaxed CaCl₂: space group Pnnm, 6 atoms in the primitive cell, 28.24 Å³ per atom, 2.18 g/cm³", "Neighbours: Ca has 6 Cl (4 at 2.74 and 2 at 2.75 Å) [CaCl₆ octahedron, angles 81 to 99°]. Cl has 3 Ca (2 at 2.74 and 1 at 2.75 Å).", "Formation energy: −2.569 eV per atom, from fcc Ca (space group Fm-3m) and Cl₂ molecules.", "Magnetism: no moments survive from a start with parallel spins.", "Band gap (MS2): 6.08 eV, direct, at Γ."]}, "run_times": {"this_calculation": ["VASP, MS2 single point, 2 runs (6 atoms): 52 s (24 k-points, spin-polarised, light settings) and 70 s (128 k-points) on 4 vCPUs (AMD EPYC).", "The learned potential PET-OMat, finite-difference Hessian to precondition DFT's relaxation (6 atoms): 10 s on 4 vCPUs (AMD EPYC).", "VASP, MS2 relaxation (6 atoms, 24 k-points, 3 steps): 2.1 min on 4 vCPUs (AMD EPYC).", "VASP, MS2 single point with band energies (6 atoms, 54 k-points, bands at 97 k-points): 5.0 min on 4 vCPUs (AMD EPYC).", "Together these used 37 vCPU-minutes."]}}